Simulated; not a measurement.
{"formula": "Pd4ZnIn3", "space_group": "P4/mmm", "property": "plasma frequency and Fermi velocity", "method": {"name": "r²SCAN", "program": "The DFT code and BoltzTraP2 26.3.1", "known_error": "In our tests on 28 metals, its plasma frequencies missed the measured ones by 13% in the median and were mostly too high, most of all in the magnets Fe and FeSn, at 1.7 and 2.6 times the measured."}, "notes": ["BoltzTraP2 interpolated the bands from 6525 irreducible k-points. The sums over the Fermi surface are at 300 K, without spin–orbit coupling. The plasma frequency is Drude's, unscreened. All electrons are taken to have one mean free path λ, which isn't calculated. Correlations that make electrons heavier are left out."], "values": {"plasma_frequency_eV": 7.1, "rms_fermi_velocity_1e5_m_per_s": 9.83, "resistivity_times_mean_free_path_1e-16_ohm_m2": 9.83, "lowest_plasma_frequency_eV": 6.43, "highest_plasma_frequency_eV": 7.41, "resistivity_times_mean_free_path_along_best_axis_1e-16_ohm_m2": 8.95, "resistivity_times_mean_free_path_along_worst_axis_1e-16_ohm_m2": 12.2}, "structure": {"cell": {"a": 3.199, "c": 12.951}, "sites": [["Pd", "2g", 0, 0, 0.1114], ["Pd", "2g", 0, 0, 0.3684], ["Zn", "1c", 0.5, 0.5, 0], ["In", "1d", 0.5, 0.5, 0.5], ["In", "2h", 0.5, 0.5, 0.2388]], "relaxed_in": "r²SCAN", "starting_structure": "a calculated one from the Alexandria database"}, "ground_state": {"method": "r²SCAN", "program": "dft", "energy_above_hull_meV_per_atom": 22, "magnetic_order": "none"}, "notes_on_the_results": {"notes": ["The plasma frequency is 7.41 eV in the ab plane and 6.43 along c, with a root mean square of 7.10. On their own k-mesh, these sums have 0.33 states per eV and atom at the Fermi level.", "The resistivity times λ is 8.95 × 10⁻¹⁶ Ω m² in the ab plane and 12.2 along c, with a harmonic mean of 9.83."]}, "run_times": {"this_property": ["r²SCAN single point with band energies, 2 runs (8 atoms, 324 k-points): 18 s (bands at 72 k-points) and 19 s (bands at 162 k-points) on 4 vCPUs (AMD EPYC).", "r²SCAN single point with band energies, 14 runs (8 atoms, 324 k-points): from 11 s (bands at 363 k-points) to 21 s (bands at 1,218 k-points) on 16 vCPUs (AMD EPYC), summing to 3.6 min.", "BoltzTraP2, band interpolation and Boltzmann transport, 5 runs (8 atoms, 6 bands): from 11 s (363 irreducible k-points) to 51 s (2,436 irreducible k-points) on 4 vCPUs (AMD EPYC), summing to 1.7 min.", "BoltzTraP2, band interpolation and Boltzmann transport (8 atoms, 6 bands, 6,525 irreducible k-points): 4.0 min on 32 vCPUs (AMD EPYC).", "Together these used 3.2 vCPU-hours."]}}